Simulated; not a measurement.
{"material": "amorphous Ni₆₁Si₂₃Mg₁₆", "family": "amorphous metals", "design": {"base": "Ni", "second": "Mg", "second_percent": 16, "third": "Si", "third_percent": 23, "fourth": null, "fourth_percent": 0}, "nominal_atomic_percent": {"Mg": 16.0, "Ni": 61.0, "Si": 23.0}, "method": "The learned potential PET-MAD-S 1.6 cooled 6 melts of about 100 atoms (starting temperature 1700 to 1900 K) at 19 to 21 K/ps, with its pressure corrected to DFT's, to 45% of their starting temperature, and then to 300 K in a few ps. r²SCAN then relaxed each glass's atoms and volume at 0 K. So fast a quench leaves more disorder than a real glass has, and the composition may really crystallise or unmix. VASP then calculated the cells in r²SCAN at one k-point, without spin. A cell counts as relaxed if no force is over 0.15 eV/Å. A learned potential proposes how the ions follow a strain, and directions in which it slides are pinned. That can leave one cell's modulus a fifth too high. The moduli are Voigt's averages, an upper bound. Neighbours are counted within the mean of their solid-angle shells, and their means are over the atoms. The mean bond length averages each kind of bond's median. In the list of neighbours alone, the pairs of Mg with any metal are instead counted up to the first minimum in each pair's radial distribution function, pooled over our metallic glasses: 4.00 Å for Mg–Mg and 3.50 Å for Mg–Ni. Those minima are broad, and cutoffs that were 0.1 Å shorter would lower the count around Mg by 2%. The longest of those pairs needn't touch. The solid-angle shells leave out a large atom's furthest neighbours, so the mean coordination number is under this list's average of 12.5, and the mean bond length is shorter than it would be over this list's pairs. Counts up to those minima weren't in the check against measurements. The formation energy is from the elements' crystals and molecules, whose runs had their own cutoff and k-meshes, with no correction.", "check_against_measurements": {"summary": "Against measurements on amorphous metals, this method's mean error, and its root-mean-square error in a change, were: density 3% high and 9% (31 cases); Young's modulus 9% low and 17% (58 cases, and 2 with no value). Over amorphous materials of all sorts, they were 1% high and 2% for 50 bond lengths, and 1% high and 13% for 53 coordination numbers. No formation energy or thermal conductivity was compared. Magnetisations were compared almost only for alloys rich in Fe, Co and Ni. The spins start parallel, so a dilute alloy can keep a moment here and really be no ferromagnet, as Co₄₅Y₅₅ did, with 0.12 T.", "properties": {"density": {"bar": "missed, with an error in a change of 9%, against a bar of 5.5% and 80% for predicting no change", "least_change_taken_as_resolved": "10%"}, "Young's modulus": {"bar": "missed, with an error in a change of 17% (20% among films), against a bar of 11% and 81% for predicting no change", "least_change_taken_as_resolved": "22%"}}}, "caution": "Some of these results are doubtful; see the notes after them.", "density_g_per_cm3": {"mean": 6.395, "standard_error": 0.008, "cells": 6}, "youngs_modulus_gpa": null, "mean_coordination": {"mean": 12.127, "standard_error": 0.039, "cells": 6}, "mean_bond_length_angstrom": {"mean": 2.562, "standard_error": 0.001, "cells": 6}, "formation_energy_ev_per_atom": {"mean": -0.338, "standard_error": 0.004, "cells": 6}, "reuss_lower_bound_on_youngs_modulus_gpa": null, "neighbours": {"Mg": {"Mg": {"number": 2.604, "median_distance_angstrom": 3.101}, "Ni": {"number": 9.896, "median_distance_angstrom": 2.708}, "Si": {"number": 2.917, "median_distance_angstrom": 2.835}}, "Ni": {"Mg": {"number": 2.596, "median_distance_angstrom": 2.708}, "Ni": {"number": 6.639, "median_distance_angstrom": 2.571}, "Si": {"number": 3.131, "median_distance_angstrom": 2.343}}, "Si": {"Mg": {"number": 2.029, "median_distance_angstrom": 2.835}, "Ni": {"number": 8.304, "median_distance_angstrom": 2.343}, "Si": {"number": 0.638, "median_distance_angstrom": 2.819}}}, "notes_on_the_results": {"why_null": "Values of youngs_modulus_gpa and reuss_lower_bound_on_youngs_modulus_gpa that aren't known to be sound are left out.", "remarks": ["For Si–Si, over half of the pairs counted lie more than 0.4 Å beyond the sum of their covalent radii, so the figures may take in near contacts as well as bonds."]}, "run_times": ["melt and quench on the learned potential PET-MAD-S 1.6 (with VASP's single points, to correct its pressure), 6 runs (100 atoms): 5,937 to 6,077 s each on 4 vCPUs (AMD EPYC).", "r²SCAN relaxation in VASP, 6 runs (100 atoms): 439 to 1,703 s each on 16 vCPUs (AMD EPYC, Intel Xeon).", "r²SCAN elastic constants in VASP, 6 runs (100 atoms): 769 to 1,113 s each on 16 vCPUs (AMD EPYC, Intel Xeon)."]}